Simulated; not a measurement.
{"fragment": "CCHCHCC(C)O", "formula": "C6H2O", "face": "Ir(111)", "about": "Part of a network of reactions for the thermal atomic layer deposition of Ir on itself. The slab was cut from the crystal at rev-vdW-DF2's lattice (a = 3.859 Å), and is 11.1 Å thick, with its lowest 67% of atoms held. In rev-vdW-DF2's tests of this slab with Cl, CO and an adatom, a finer k-mesh than the energies' moved an energy of adsorption by up to 0.02 eV (1.0%), a wider cell (where the site was the same) by 0.05 eV (2.3%), and more held layers by 0.06 eV (2.9%), where the percentages are of those energies' mean size.", "method": "Plane-wave PAW DFT. rev-vdW-DF2 made the structures and vibrations, from starts that learned potentials proposed, and r²SCAN+rVV10, optB88-vdW and RPBE are single points on those structures. optB88-vdW is close kin to rev-vdW-DF2, so their agreement shows little, and RPBE has no dispersion, so it binds large fragments too weakly. A star marks what is adsorbed. Each fragment is alone in its cell on a clean face, where a film that grows is crowded and rough. Energies are electronic, with no zero-point energy unless they say so. The slab is Ir96, with its lowest 64 atoms held, in a cell of 1.03 nm² by 27.5 Å, with a dipole correction. Its k-mesh is 2×2 shifted for structures and 3×3 shifted for energies, which are extrapolated from a Gaussian smearing of 0.2 eV. Each energy had a search for lower electronic states. rev-vdW-DF2's also tested for a magnet, and the other methods have spin only where it found one. Free molecules and solids were relaxed in rev-vdW-DF2 too, in cells and meshes of their own, and each method has one cutoff for them and the slab. Atoms count as bonded within 1.22 times the sum of their covalent radii plus 0.1 Å, and hollows of different stacking aren't told apart. Wavenumbers are with the slab held still, so by the reduced mass the stretch of a bond to one of its atoms is too low, by up to about half where that atom is much the lighter.", "search": "The learned potential PET-MAD relaxed 112 starts, which were made by docking it at random sites. It then tried 96 changes to the lowest. Another learned potential relaxed 144 more starts. DFT relaxed 5 of the proposed structures.", "known_errors": ["Against 9 binding energies of H, O and small molecules on Ru, Rh and Ir, derived from measurements, the mean absolute error was 0.33 eV (29% of the mean size) in rev-vdW-DF2, 0.49 (43%) in r²SCAN+rVV10, 0.33 (29%) in optB88-vdW and 0.29 (25%) in RPBE. In rev-vdW-DF2, all of them were too strong. RPBE's error is mostly that of NH₃ and two alkanes, which it binds too weakly or not at all. In rev-vdW-DF2, 7 differences between them of over 0.2 eV (0.61 on average) were 25% off, and 100% had the right sign. So rev-vdW-DF2 missed our pass mark (0.2 eV and 25%, with differences under 50% off and 85% right in sign). Trends between faces are barely tested. No measured case had a halogen, a precursor or a large ligand, or was on Mo or a compound.", "A random 75 early fragments were searched again, about three times as hard and from another seed. In rev-vdW-DF2 that found a state over 0.1 eV lower (3% of a mean formation energy) in 6 of them, by at most 0.8 eV. The larger ones among them had had about 50 to 65 starts on PET-MAD, where later ones have 112."], "first_starts_that_became_something_else_on_PET-MAD": {"cyclo[C(O)CCCHCHC]*": 9, "CCHCHCCCO*": 4, "CCHCHCCC* + O*": 3, "CCHCH(C)CCO*": 2, "others": 4}, "formation_energy_eV": {"reaction": "6 CH4(g) + H2O(g) → CCHCHCC(C)O* + 12 H2(g)", "rev-vdW-DF2": 7.01, "r²SCAN+rVV10": 7.82, "optB88-vdW": 7.08, "RPBE": 8.98, "range": "1.97 eV, 26% of their mean size (0.81 eV without RPBE)", "signs": "agree"}, "in_rev-vdW-DF2": {"bonded": "C to 3 Ir (×2); C to 1 Ir", "bonds_to_the_slab_Å": {"C1–Ir(s)": [2.01, 2.02, 2.07], "C6–Ir(s)": [2.0], "C8–Ir(s)": [2.01, 2.02, 2.03]}, "own_bonds_Å": {"C1–C2": 1.43, "C2–H3": 1.09, "C2–C4": 1.39, "C4–H5": 1.09, "C4–C6": 1.41, "C6–C7": 1.51, "C7–C8": 1.51, "C7–O9": 1.22}, "bader_charge_e": -0.79, "bader_charges_e": {"C1": -0.37, "C2": 0.01, "H3": 0.09, "C4": 0.02, "H5": 0.08, "C6": -0.15, "C7": 1.0, "C8": -0.42, "O9": -1.06}, "work_function_eV": {"clean": 5.75, "with_it": 5.64}, "d_band_centre_of_the_bonded_atoms_when_clean_eV": -2.13, "largest_move_of_a_slab_atom_Å": 0.28, "wavenumbers_cm-1": "51 103 182 281 304 343 413 417 455 468 528 586 672 713 755 769 913 934 980 1085 1143 1185 1385 1395 1625 3085 3101", "poses_and_their_eV_above_it_on_the_structures_mesh": [["C to 3 Ir (×2); C to 1 Ir", 0.0], ["C to 3 Ir (×2); C to 1 Ir (×2); C to 2 Ir", 0.15], ["C to 3 Ir (×2); C to 1 Ir (×2)", 0.17], ["C to 3 Ir (×2); C to 1 Ir", 0.21], ["C to 3 Ir (×2); C to 1 Ir (×2); C to 2 Ir", 0.22]], "structure_Å": "C1 0.00 0.00 1.35; C2 0.01 0.15 2.77; H3 0.01 -0.71 3.44; C4 0.02 1.47 3.19; H5 0.03 1.77 4.24; C6 0.01 2.44 2.16; C7 0.01 3.91 2.49; C8 0.01 4.73 1.23; O9 0.02 4.35 3.63; Ir(s) -1.41 -0.66 0.08; Ir(s) 1.40 -0.67 0.08; Ir(s) -0.01 1.76 0.27; Ir(s) 0.00 6.44 0.14; Ir(s) 1.45 4.04 0.01; Ir(s) -1.45 4.06 0.01"}, "run_times": ["a search for a fragment's poses with the learned potential PET-MAD (105 atoms): 892 s on 16 vCPUs (AMD EPYC).", "relaxations with a learned potential, and not DFT (105 atoms): 16 s on one shared H100.", "rev-vdW-DF2 relaxation of a slab, 6 runs (96 to 105 atoms): 58 to 204 s each on 16 vCPUs (AMD EPYC).", "rev-vdW-DF2 single point on a slab, with a search for lower electronic states, 3 runs (96 to 105 atoms): 30 to 732 s each on 16 vCPUs (AMD EPYC).", "r²SCAN+rVV10 single point on a slab, with a search for lower electronic states, 2 runs (96 to 105 atoms): 206 to 327 s each on 16 vCPUs (AMD EPYC).", "optB88-vdW single point on a slab, with a search for lower electronic states, 2 runs (96 to 105 atoms): 52 to 118 s each on 16 vCPUs (AMD EPYC).", "RPBE single point on a slab, with a search for lower electronic states, 2 runs (96 to 105 atoms): 39 to 97 s each on 16 vCPUs (AMD EPYC).", "rev-vdW-DF2 force constants of an adsorbate by finite differences in the DFT code, 2 runs (105 atoms): 818 to 1,181 s each on 16 vCPUs (AMD EPYC)."]}